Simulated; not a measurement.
{"material": "amorphous Al₆₇La₃₃ oxide", "nominal_atomic_percent": {"Al": 26.8, "La": 13.2, "O": 60.0}, "how_its_cells_were_made": "The learned potential PET-MAD-S 1.6 cooled 6 melts of about 100 atoms (starting temperature 3400 to 3700 K) at 74 to 81 K/ps, with its pressure corrected to DFT's, to 45% of their starting temperature, and then to 300 K in a few ps. VASP, in r²SCAN+rVV10 without spin, then relaxed each glass's atoms and volume at 0 K. Springs kept the hot anions from pairing. So fast a quench leaves more disorder than a real glass has, and the composition may really crystallise or unmix.", "cell": "Number 2 of 6. One cell's values scatter about the glass's.", "atoms_in_the_cell": {"Al": 27, "La": 13, "O": 60}, "structure": {"method": "A learned potential's quench, last relaxed in r²SCAN+rVV10 by our DFT code.", "cubic_cell_side_angstrom": 10.892, "positions_angstrom": {"Al": [[1.17, 1.23, 3.92], [9.12, 1.69, 3.35], [5.85, 0.95, 4.21], [0.39, 9.64, 3.0], [3.63, 3.23, 3.97], [9.34, 8.95, 9.69], [9.78, 0.51, 0.73], [2.88, 5.44, 6.05], [7.55, 7.51, 8.13], [2.99, 9.96, 8.73], [4.56, 4.44, 8.17], [9.47, 5.49, 9.61], [9.08, 3.38, 0.79], [10.01, 10.24, 5.57], [8.27, 8.54, 3.86], [7.48, 4.57, 8.1], [0.26, 6.48, 0.53], [5.92, 9.91, 10.1], [6.96, 3.89, 2.7], [7.04, 1.47, 0.98], [0.99, 0.94, 7.14], [6.94, 9.87, 6.46], [8.74, 5.8, 5.43], [7.39, 3.24, 5.37], [5.48, 9.26, 2.4], [10.89, 7.08, 3.74], [0.99, 9.4, 10.88]], "La": [[3.41, 7.39, 10.2], [0.3, 3.66, 5.91], [3.56, 0.75, 1.21], [0.52, 7.56, 7.52], [8.82, 1.6, 8.53], [4.98, 1.31, 7.37], [7.27, 7.15, 0.75], [5.69, 6.66, 5.2], [3.0, 6.59, 2.62], [2.86, 9.3, 5.15], [4.88, 4.21, 0.42], [1.15, 3.67, 1.87], [1.69, 3.94, 9.33]], "O": [[7.64, 5.92, 6.85], [2.43, 4.25, 4.84], [8.34, 9.6, 5.31], [9.57, 7.65, 0.12], [7.18, 0.2, 7.68], [10.78, 2.47, 3.62], [1.57, 5.26, 7.18], [0.15, 10.28, 1.29], [0.21, 6.15, 9.47], [2.53, 2.14, 3.07], [7.15, 8.8, 2.59], [5.16, 9.09, 0.65], [6.56, 4.4, 4.33], [3.64, 5.34, 9.33], [10.46, 2.18, 0.62], [0.21, 9.23, 9.37], [4.71, 6.46, 0.89], [0.55, 9.27, 5.81], [2.68, 8.35, 8.1], [3.97, 4.44, 2.73], [7.05, 3.04, 7.06], [2.51, 10.18, 10.44], [0.28, 5.98, 2.42], [1.48, 7.88, 0.68], [6.02, 2.51, 2.02], [1.4, 8.16, 3.54], [6.03, 4.29, 9.05], [8.62, 3.26, 2.5], [6.44, 8.24, 6.92], [4.79, 2.21, 4.86], [7.18, 8.69, 9.66], [3.14, 6.96, 5.26], [8.46, 0.74, 1.91], [9.89, 8.47, 3.25], [10.43, 6.34, 5.29], [3.65, 2.96, 8.12], [1.85, 5.38, 0.5], [9.84, 4.88, 0.35], [9.16, 4.12, 8.52], [4.54, 5.18, 6.61], [10.15, 0.46, 6.89], [10.3, 0.11, 3.95], [2.51, 0.17, 7.5], [0.5, 2.38, 8.03], [5.62, 10.61, 5.5], [2.87, 2.7, 0.31], [7.57, 1.68, 4.44], [7.9, 2.53, 10.73], [7.92, 6.89, 4.34], [1.89, 10.6, 3.31], [6.97, 5.02, 1.39], [5.95, 0.62, 10.84], [9.08, 10.69, 10.2], [9.14, 8.22, 8.03], [4.54, 8.25, 3.47], [5.25, 0.06, 2.82], [7.83, 6.15, 9.33], [1.46, 1.54, 5.58], [8.96, 4.05, 5.36], [4.72, 10.15, 8.83]]}}, "density": {"method": "The volume that VASP's r²SCAN+rVV10 gave after the learned potential's quench.", "known_error": "It was 4% from the measured density (root mean square) in 45 oxide glasses and dense films.", "g_per_cm3": 4.49}, "thermal_conductivity": {"method": "Calculated by the harmonic theory of Allen and Feldman, in r²SCAN+rVV10 without spin, by our plane-wave PAW DFT code. That relaxed the cell's atoms again at its volume, to 0.003 eV/Å, and found its force constants by perturbation theory, at 500 eV and Γ. They were interpolated to 4×4×4 wavevectors, with the long-ranged forces of the Born charges. A mode's diffusivity sums its couplings to the others by the heat flux, and we gave that sum's delta function a Gaussian's standard deviation of 1.2 meV, which is four spacings of the lower half of the modes. The modes have Bose–Einstein statistics, and the structure is frozen at every temperature. Anharmonicity, the long free paths of sound waves, any electrons' heat and a film's interfaces are left out.", "known_error": "It usually reads low, and it failed its check on films. For about 55 bulk oxide glasses at room temperature, it gave a median 0.8 of the measured value, and 0.65 to 1.1 for eight in ten. About a quarter of those were measured as diffusivities, which we multiplied by our own heat capacities. For 19 oxide and nitride films the median was 0.8 too, but that range was 0.5 to 1.6, and it predicted the changes between one laboratory's films no better than assuming none. In–Zn and In–Ga–Zn oxides read 0.45 to 0.75, and no oxide of Hf or Zr could be checked. Other temperatures are nearly unchecked, and the cold values can be much lower still, as Si₃N₄'s was at 100 K.", "at_300_k_w_per_m_k": 0.889, "along_x_y_and_z_at_300_k_w_per_m_k": [0.83, 0.946, 0.892], "by_temperature_w_per_m_k": {"100 K": 0.406, "150 K": 0.588, "200 K": 0.722, "250 K": 0.819, "300 K": 0.889, "400 K": 0.979, "500 K": 1.03, "600 K": 1.06}}, "dielectric_response": {"method": "Perturbation theory in r²SCAN+rVV10 by our DFT code, on a shifted 2×2×2 mesh, with the ions' part from the harmonic modes at Γ. One soft mode can dominate that part in a cell.", "known_error": "These weren't themselves checked against measurements. In 356 oxide cells both constants were a median 2% above those of a method in VASP, whose static constant erred by about 25% against measured oxides. That one was 1.6 to 1.8 times too high for five of nine films with much La or Zr, and only 0.4 to 0.6 of the four highest measured constants, those of Nb₂O₅, SrTa₂O₆, LaLuO₃ and a bismuth borate.", "electronic_dielectric_constant": 3.35, "static_dielectric_constant": 15.3, "mean_born_charges_e": {"Al": 2.73, "La": 3.95, "O": -2.08}}, "run_times": ["r²SCAN+rVV10 relaxation, perturbation theory with a field and Allen–Feldman sums in our DFT code (100 atoms): 430 s on 16 vCPUs (AMD EPYC)."]}